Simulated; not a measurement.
{"formula": "KMn2Cl6", "space_group": "C2/m", "property": "relaxed structure and formation energy", "method": {"name": "r²SCAN+U+rVV10 (U = 1.7 eV on Mn)", "program": "dft", "known_error": "On oxides and halides with a U in our tests, it missed measured formation enthalpies by 0.03 eV per atom and volumes by 2% on average. Its competing phases and elements may have used any of our builds. Put on one zero, their energies agreed within 0.13 meV per atom in nine of ten, but about one magnetic run in fifty ended in another state."}, "notes": ["A learned potential took the relaxation's first steps, and DFT finished it. No distortion of lower symmetry was looked for, except any that an order of spins or orbitals brings, so the crystal may be unstable against one.", "The hull is built from a list of measured and predicted phases of these elements, in the same method. Most of those were relaxed by a learned potential and then loosely by DFT, which in a few left the potential's cell as it was.", "The energies of the metals with a U, and of O₂, F₂ and Cl₂, each have a shift that is fitted to measured formation enthalpies.", "A label such as Cl1 counts that element's sites, in the structure's order.", "The formation energy is relative to bcc K, Mn's fitted energy and Cl₂'s fitted energy.", "In our tests on five chlorides and bromides, the gap in r²SCAN with a U was up to 1.5 eV too narrow.", "r²SCAN+U+rVV10 can choose the wrong magnetic order, or give one to a crystal that really has none."], "caution": "Some of these results are doubtful; see the notes after them.", "values": {"formation_energy_eV_per_atom": -1.605, "energy_above_hull_meV_per_atom": 32, "band_gap_eV": 0.21, "gap_is_direct": false, "least_direct_gap_eV": 0.3, "density_g_per_cm3": 2.52, "volume_Å3_per_atom": 26.53, "magnetic_order": "ferromagnetic", "kind_of_order_is_decided_in_this_method": false, "net_moment_μB_per_formula_unit": 9.0, "dimensions_of_bonding": 3, "is_polar": false, "nearest_neighbours_Å": {"Mn–Cl": 2.38, "K–Cl": 3.08}, "neighbours": {"K": "6 Cl at 3.08 Å [KCl₆ octahedron, angles 81 to 99°]", "Mn": "6 Cl (2 at 2.38, 2 at 2.44 and 2 at 2.59 Å) [MnCl₆ octahedron, angles 81 to 100°]", "Cl1": "2 Mn at 2.44 Å (99° apart) and 1 K at 3.08 Å", "Cl2": "2 Mn at 2.38 and 2.59 Å (96° apart) and 1 K at 3.08 Å"}, "shortest_distances_of_other_pairs_Å": {"Mn–Mn": 3.7}, "lowest_mixture_of_other_formulas": [{"formula": "MnCl2", "space_group": "R-3m", "share_of_atoms": 0.5, "formation_energy_eV_per_atom": -1.635, "structure_is_from": "the Materials Project"}, {"formula": "K2MnCl6", "space_group": "Fm-3m", "share_of_atoms": 0.5, "formation_energy_eV_per_atom": -1.639, "structure_is_from": "the Materials Project"}], "energy_above_that_mixture_meV_per_atom": 32}, "structure": {"cell": {"a": 6.601, "b": 10.776, "c": 6.721, "beta": 92.99}, "sites": [["K", "2a", 0, 0, 0], ["Mn", "4h", 0, 0.3277, 0.5], ["Cl", "4i", 0.374, 0, 0.294], ["Cl", "8j", 0.1854, 0.186, 0.7123]], "relaxed_in": "r²SCAN+U+rVV10 (U = 1.7 eV on Mn)", "before_relaxation": {"source": "a calculated one from the Alexandria database", "space_group": "P-31m", "cell": {"a": 6.467, "c": 6.932}, "sites": [["K", "1a", 0, 0, 0], ["Mn", "2d", "1/3", "2/3", 0.5], ["Cl", "6k", 0.38, 0, 0.2975]]}}, "notes_on_the_results": {"notes": ["The crystal's relaxation began in space group P-31m with 9 atoms in the primitive cell, and didn't keep that symmetry.", "Through its 6 Cl, Mn shares edges with 3 Mn. That count leaves out K.", "No other structure of this formula was found to lie lower.", "The magnetic order is undecided, since an order that lay near or below parallel spins in rougher runs has no final run on this structure.", "Occupations of the d shells' natural orbitals, out of 1 for each spin, with U = 1.7 eV on Mn: Mn, majority 1.00 × 3, 0.99, 0.82 and minority 0.15, 0.11, 0.04, 0.03 × 2.", "The electrons with a U may settle in several states, and this is the lowest that a search found in this cell.", "The band gap is indirect, from a point near k = (0.15, 0, 0.35) to a point near k = (0, 0.68, 0.5). Both edges of the gap belong to the majority spin. The least direct gap within one spin lies at the zone-boundary point k = (0.5, 0.5, −0.5). Here k is in the reciprocal axes of the conventional cell."]}, "run_times": {"relaxation_and_ground_state": ["The learned potential PET-OMat, first guess at the structure, which DFT may not use (9 atoms): 9 s on 4 vCPUs (AMD EPYC).", "r²SCAN+U+rVV10 single point, 5 runs (9 atoms, spin-polarised): from 7 s (4×4×4 k-mesh) to 28 s (180 k-points) on 4 vCPUs (Intel Xeon), summing to 72 s.", "r²SCAN+U+rVV10 single point, 9 runs (spin-polarised): from 7 s (18 atoms, 12 k-points, light settings) to 77 s (18 atoms, 256 k-points) on 16 vCPUs (AMD EPYC), summing to 4.3 min.", "r²SCAN+U+rVV10 single point, 2 runs (spin-polarised): 3 s (9 atoms, 45 k-points) and 3 s (18 atoms, 12 k-points, light settings) on one H100 GPU.", "r²SCAN+U+rVV10 search for the lowest filling of the orbitals, 3 runs (spin-polarised, light settings): from 8 s (9 atoms, 12 k-points) to 50 s (18 atoms, 9 k-points) on 4 vCPUs (Intel Xeon), summing to 74 s.", "r²SCAN+U+rVV10 relaxation, 3 runs (spin-polarised): from 4 s (18 atoms, 45 k-points, 3 steps) to 8 s (18 atoms, 256 k-points, 5 steps) on one H100 GPU, summing to 16 s.", "r²SCAN+U+rVV10 relaxation, 6 runs (18 atoms, spin-polarised): from 15 s (36 k-points, 5 steps) to 57 s (60 k-points, 8 steps) on 16 vCPUs, summing to 3.4 min.", "r²SCAN+U+rVV10 relaxation (9 atoms, 180 k-points, spin-polarised, 7 steps): 52 s on 4 vCPUs (AMD EPYC).", "r²SCAN+U+rVV10 single point, 5 runs (9 atoms, spin-polarised, light settings): from 12 s (5×5×5 k-mesh) to 25 s (192 k-points) on 4 vCPUs (Intel Xeon), summing to 99 s.", "r²SCAN+U+rVV10 single point, 35 runs (spin-polarised, light settings): from 8 s (18 atoms, 75 k-points) to 67 s (36 atoms, 40 k-points) on 16 vCPUs, summing to 12 min.", "r²SCAN+U+rVV10 single point with band energies, 2 runs (9 atoms, 180 k-points, spin-polarised): 21 s (bands at 8 k-points) and 47 s (bands at 167 k-points) on 4 vCPUs.", "r²SCAN+U+rVV10 single point with band energies (9 atoms, 180 k-points, bands at 53 k-points, spin-polarised): 3 s on one H100 GPU.", "Together these used 5.7 vCPU-hours and 25 s of an H100."]}}